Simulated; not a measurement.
{"formula": "Cs2GaVBr6", "space_group": "Fm-3m", "property": "magnetic ground state among collinear orders", "method": {"name": "r²SCAN+U+rVV10 (U = 1 eV on V)", "program": "dft", "known_error": "On oxides and halides with a U in our tests, it told rightly whether a magnet has a net moment or is an antiferromagnet in 158 of 184, missed measured ordered moments by 0.3 μB on average, and gave an order to 10 of 11 that really have none. Its competing phases and elements may have used any of our builds. Put on one zero, their energies agreed within 0.13 meV per atom in nine of ten, but about one magnetic run in fifty ended in another state."}, "notes": ["The moments are spins alone, and a site's is that within a sphere whose radius is about 0.4 of its atom's shortest bond.", "In our tests on five chlorides and bromides, the gap in r²SCAN with a U was up to 1.5 eV too narrow."], "caution": "Some of these results are doubtful; see the notes after them.", "structure": {"cell": {"a": 10.947}, "sites": [["Cs", "8c", 0.25, 0.25, 0.25], ["Ga", "4a", 0, 0, 0], ["V", "4b", 0.5, 0.5, 0.5], ["Br", "24e", 0.2662, 0, 0]], "relaxed_in": "r²SCAN+U+rVV10 (U = 1 eV on V)", "starting_structure": "a calculated one from the Alexandria database"}, "values": {"magnetic_order": "antiferromagnetic", "kind_of_order_is_decided_in_this_method": true, "net_moment_μB_per_formula_unit": 0.0, "site_moments_μB": {"V": [1.89, -1.89]}, "list_of_orders": [{"order": "the ground state's order (spins opposed in half of the V–V pairs at 7.74 Å)", "energy_meV_per_magnetic_atom": -5.4}, {"order": "spins opposed in 2/3 of the V–V pairs at 7.74 Å", "energy_meV_per_magnetic_atom": -2.4}, {"order": "parallel spins", "energy_meV_per_magnetic_atom": 0}, {"order": "no moments", "energy_meV_per_magnetic_atom": 1911}]}, "ground_state": {"method": "r²SCAN+U+rVV10", "program": "dft", "energy_above_hull_meV_per_atom": 127}, "notes_on_the_results": {"notes": ["By their coarse meshes of k-points, the list's energies can be several meV off.", "Spins are opposed in half of the V–V pairs at 7.74 Å and in all at 10.95 Å. The spins form alternating (1 1 −1) layers, 6.3 Å apart. In the usual cubic axes of the undistorted crystal, they are (111) layers. With its spins parallel, the net moment is 2.00 μB per formula unit, which counts the spin outside the spheres too.", "This is the lowest state found from four collinear starts. The list's distances and energies, per V, are from rougher runs with fewer k-points, on the structure relaxed from parallel spins. With the two compared states relaxed and with the full k-points, this state lies 5.4 meV per V below parallel spins.", "The electrons with a U may settle in several states, and this is the lowest that a search found in this cell. The orbitals with a U have less symmetry than the starting structure, and the atoms were free to follow. A run that starts from free atoms' orbitals, with high parallel spins, ends instead in a metal. That lies 47 meV per atom above the lowest state that a search of the orbitals finds, with both on a starting guess that a learned potential had relaxed and DFT hadn't."]}}